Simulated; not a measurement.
{"formula": "Nd3FeO6", "space_group": "Cmc2_1", "property": "Raman spectrum", "method": {"name": "harmonic modes at Γ, from force constants by displacements in r²SCAN+U, and Born charges and Raman tensors by perturbation theory in PBEsol, with Placzek's formula for a powder's areas at 532 nm and 300 K, off resonance", "program": "Our DFT code, with our own scripts for the modes, their symmetries and their areas", "known_error": "In our tests on 11 magnets with a gap, ten of them with a U, half of 62 measured Raman lines were met within 1.2%, and nine in ten within 3.8%."}, "notes": ["Strongest means of largest area. Widths aren't calculated, and a narrow line may stand taller.", "At third order our DFT code takes a magnet only in a GGA without a U, whose gap is usually far too narrow, and the response may then be several times too large. So the lines' areas, the permittivity and any longitudinal frequency are unsettled, and nothing that rests on them counts as a value.", "Only a few kinds of bond are examined in naming a mode's motion, so it may also stretch others.", "Polar modes are given at their transverse frequencies, with only the Raman area that is scattered within about 15 cm⁻¹ of those. Their longitudinal and oblique waves scatter at other frequencies, and are left out of the lines, the total and the shares.", "Scattering by magnons is left out.", "Our tests of these vibrations against measurement had no crystal with a partly filled 4f shell in the core.", "The remaining notes are on the crystal's structure and ground state.", "Nd is calculated as trivalent, with its 4f electrons held in the core, so their moment and levels are left out. Its PAW file is pslibrary's, regenerated with an added f projector that was set by agreement with VASP.", "In our tests on oxides, the gap in r²SCAN with a U missed measured ones by 0.5 eV on average, and was about as often too wide as too narrow.", "r²SCAN+U can choose the wrong magnetic order, or give one to a crystal that really has none."], "caution": "Some of these results are doubtful; see the notes after them.", "structure": {"cell": {"a": 9.221, "b": 11.562, "c": 5.634}, "sites": [["Nd", "4a", 0, 0.104, 0], ["Nd", "8b", 0.1926, 0.394, 0.0438], ["Fe", "4a", 0, 0.3082, 0.5759], ["O", "4a", 0, 0.2842, 0.2442], ["O", "4a", 0, 0.4586, 0.7152], ["O", "8b", 0.1544, 0.2393, 0.7469], ["O", "8b", 0.1598, 0.0132, 0.2731]], "relaxed_in": "r²SCAN+U (U = 2.5 eV on Fe)", "starting_structure": "a calculated one from the Materials Project"}, "values": {"lines_allowed_by_symmetry": 57, "strongest_line_cm-1": null, "strongest_line_percent_of_area": null, "strongest_line_efficiency_1e-9_per_cm_per_sr": null, "total_efficiency_1e-9_per_cm_per_sr": null, "lines": [{"frequency_cm-1": 72, "symmetry": "A2", "area_percent_of_strongest": null, "kinetic_energy_and_motion": "Nd 84%"}, {"frequency_cm-1": 98, "symmetry": "B1", "area_percent_of_strongest": null, "kinetic_energy_and_motion": "Nd 95%"}, {"frequency_cm-1": 108, "symmetry": "B1", "area_percent_of_strongest": null, "kinetic_energy_and_motion": "Nd 93%"}, {"frequency_cm-1": 111, "symmetry": "B2", "area_percent_of_strongest": null, "kinetic_energy_and_motion": "Nd 94%"}, {"frequency_cm-1": 114, "symmetry": "A1", "area_percent_of_strongest": null, "kinetic_energy_and_motion": "Nd 92%"}, {"frequency_cm-1": 115, "symmetry": "A2", "area_percent_of_strongest": null, "kinetic_energy_and_motion": "Nd 95%"}, {"frequency_cm-1": 127, "symmetry": "A1", "area_percent_of_strongest": null, "kinetic_energy_and_motion": "Nd 59%, Fe 31%"}, {"frequency_cm-1": 130, "symmetry": "A1", "area_percent_of_strongest": null, "kinetic_energy_and_motion": "Nd 96%"}, {"frequency_cm-1": 134, "symmetry": "A2", "area_percent_of_strongest": null, "kinetic_energy_and_motion": "Nd 88%"}, {"frequency_cm-1": 135, "symmetry": "B2", "area_percent_of_strongest": null, "kinetic_energy_and_motion": "Nd 95%"}, {"frequency_cm-1": 147, "symmetry": "A2", "area_percent_of_strongest": null, "kinetic_energy_and_motion": "Nd 79%"}, {"frequency_cm-1": 161, "symmetry": "B1", "area_percent_of_strongest": null, "kinetic_energy_and_motion": "Fe 38%, Nd 35%, O 27%; shifts FeO₄ groups"}, {"frequency_cm-1": 163, "symmetry": "B2", "area_percent_of_strongest": null, "kinetic_energy_and_motion": "Nd 51%, Fe 32%, O 16%"}, {"frequency_cm-1": 170, "symmetry": "A2", "area_percent_of_strongest": null, "kinetic_energy_and_motion": "Fe 39%, Nd 34%, O 27%"}, {"frequency_cm-1": 172, "symmetry": "A1", "area_percent_of_strongest": null, "kinetic_energy_and_motion": "O 67%, Nd 17%, Fe 16%; stretches Nd–O"}, {"frequency_cm-1": 183, "symmetry": "B2", "area_percent_of_strongest": null, "kinetic_energy_and_motion": "Nd 66%, Fe 19%, O 15%"}, {"frequency_cm-1": 184, "symmetry": "A1", "area_percent_of_strongest": null, "kinetic_energy_and_motion": "Nd 43%, Fe 32%, O 25%"}, {"frequency_cm-1": 190, "symmetry": "B2", "area_percent_of_strongest": null, "kinetic_energy_and_motion": "Nd 54%, Fe 36%"}, {"frequency_cm-1": 214, "symmetry": "B1", "area_percent_of_strongest": null, "kinetic_energy_and_motion": "Nd 69%, O 20%"}, {"frequency_cm-1": 225, "symmetry": "A1", "area_percent_of_strongest": null, "kinetic_energy_and_motion": "Nd 69%, O 23%"}, {"frequency_cm-1": 226, "symmetry": "A2", "area_percent_of_strongest": null, "kinetic_energy_and_motion": "O 93%; turns FeO₄ groups"}, {"frequency_cm-1": 231, "symmetry": "B1", "area_percent_of_strongest": null, "kinetic_energy_and_motion": "O 85%; turns FeO₄ groups"}, {"frequency_cm-1": 237, "symmetry": "B2", "area_percent_of_strongest": null, "kinetic_energy_and_motion": "Nd 49%, Fe 26%, O 26%"}, {"frequency_cm-1": 238, "symmetry": "A1", "area_percent_of_strongest": null, "kinetic_energy_and_motion": "O 44%, Nd 31%, Fe 25%"}, {"frequency_cm-1": 273, "symmetry": "A2", "area_percent_of_strongest": null, "kinetic_energy_and_motion": "O 89%; turns FeO₄ groups"}, {"frequency_cm-1": 293, "symmetry": "B1", "area_percent_of_strongest": null, "kinetic_energy_and_motion": "O 82%; stretches Nd–O"}, {"frequency_cm-1": 297, "symmetry": "A1", "area_percent_of_strongest": null, "kinetic_energy_and_motion": "O 88%; stretches Nd–O"}, {"frequency_cm-1": 303, "symmetry": "B2", "area_percent_of_strongest": null, "kinetic_energy_and_motion": "O 82%; bends FeO₄ groups"}, {"frequency_cm-1": 316, "symmetry": "B1", "area_percent_of_strongest": null, "kinetic_energy_and_motion": "O 97%; stretches Nd–O"}, {"frequency_cm-1": 317, "symmetry": "B2", "area_percent_of_strongest": null, "kinetic_energy_and_motion": "O 98%; turns FeO₄ groups"}, {"frequency_cm-1": 319, "symmetry": "A1", "area_percent_of_strongest": null, "kinetic_energy_and_motion": "O 94%; stretches Nd–O"}, {"frequency_cm-1": 323, "symmetry": "B2", "area_percent_of_strongest": null, "kinetic_energy_and_motion": "O 92%; bends FeO₄ groups"}, {"frequency_cm-1": 325, "symmetry": "A2", "area_percent_of_strongest": null, "kinetic_energy_and_motion": "O 95%; bends FeO₄ groups"}, {"frequency_cm-1": 335, "symmetry": "B1", "area_percent_of_strongest": null, "kinetic_energy_and_motion": "O 96%; stretches Nd–O"}, {"frequency_cm-1": 335, "symmetry": "A1", "area_percent_of_strongest": null, "kinetic_energy_and_motion": "O 91%; stretches Nd–O"}, {"frequency_cm-1": 343, "symmetry": "B1", "area_percent_of_strongest": null, "kinetic_energy_and_motion": "O 95%; stretches Nd–O"}, {"frequency_cm-1": 355, "symmetry": "A2", "area_percent_of_strongest": null, "kinetic_energy_and_motion": "O 95%; stretches Nd–O"}, {"frequency_cm-1": 369, "symmetry": "A2", "area_percent_of_strongest": null, "kinetic_energy_and_motion": "O 95%; stretches Nd–O"}, {"frequency_cm-1": 384, "symmetry": "A2", "area_percent_of_strongest": null, "kinetic_energy_and_motion": "O 98%; stretches Nd–O"}, {"frequency_cm-1": 386, "symmetry": "A1", "area_percent_of_strongest": null, "kinetic_energy_and_motion": "O 93%; stretches Nd–O"}, {"frequency_cm-1": 389, "symmetry": "A1", "area_percent_of_strongest": null, "kinetic_energy_and_motion": "O 86%; bends FeO₄ groups"}, {"frequency_cm-1": 397, "symmetry": "B1", "area_percent_of_strongest": null, "kinetic_energy_and_motion": "O 97%; stretches Nd–O"}, {"frequency_cm-1": 406, "symmetry": "B2", "area_percent_of_strongest": null, "kinetic_energy_and_motion": "O 91%; stretches Nd–O"}, {"frequency_cm-1": 427, "symmetry": "B2", "area_percent_of_strongest": null, "kinetic_energy_and_motion": "O 92%; stretches Nd–O"}, {"frequency_cm-1": 474, "symmetry": "B1", "area_percent_of_strongest": null, "kinetic_energy_and_motion": "O 87%; stretches Nd–O"}, {"frequency_cm-1": 496, "symmetry": "B2", "area_percent_of_strongest": null, "kinetic_energy_and_motion": "O 97%; stretches Nd–O"}, {"frequency_cm-1": 515, "symmetry": "A1", "area_percent_of_strongest": null, "kinetic_energy_and_motion": "O 90%"}, {"frequency_cm-1": 524, "symmetry": "A2", "area_percent_of_strongest": null, "kinetic_energy_and_motion": "O 93%; stretches Nd–O"}, {"frequency_cm-1": 526, "symmetry": "B2", "area_percent_of_strongest": null, "kinetic_energy_and_motion": "O 81%, Fe 18%; stretches Fe–O antisymmetrically"}, {"frequency_cm-1": 531, "symmetry": "B2", "area_percent_of_strongest": null, "kinetic_energy_and_motion": "O 85%, Fe 15%; stretches Fe–O antisymmetrically"}, {"frequency_cm-1": 538, "symmetry": "A1", "area_percent_of_strongest": null, "kinetic_energy_and_motion": "O 82%, Fe 18%; stretches Fe–O antisymmetrically"}, {"frequency_cm-1": 552, "symmetry": "B1", "area_percent_of_strongest": null, "kinetic_energy_and_motion": "O 91%; stretches Fe–O antisymmetrically"}, {"frequency_cm-1": 567, "symmetry": "A1", "area_percent_of_strongest": null, "kinetic_energy_and_motion": "O 84%; stretches Fe–O antisymmetrically"}, {"frequency_cm-1": 585, "symmetry": "A2", "area_percent_of_strongest": null, "kinetic_energy_and_motion": "O 87%; stretches Fe–O antisymmetrically"}, {"frequency_cm-1": 599, "symmetry": "B2", "area_percent_of_strongest": null, "kinetic_energy_and_motion": "O 96%; stretches Nd–O"}, {"frequency_cm-1": 625, "symmetry": "A1", "area_percent_of_strongest": null, "kinetic_energy_and_motion": "O 98%; stretches Fe–O symmetrically"}, {"frequency_cm-1": 647, "symmetry": "B2", "area_percent_of_strongest": null, "kinetic_energy_and_motion": "O 95%; stretches Fe–O"}], "optical_modes_by_where_symmetry_allows_them": {"Raman": "13A2", "Raman and infrared": "16A1 + 12B1 + 16B2"}, "mean_electronic_permittivity_in_PBEsol": null}, "ground_state": {"method": "r²SCAN+U", "program": "our DFT code", "energy_above_hull_meV_per_atom": 9, "magnetic_order_without_4f_moments": "ferromagnetic"}, "notes_on_the_results": {"notes": ["By the unsettled areas, the line of largest area, at 625 cm⁻¹ and of symmetry A1, has an efficiency of 114 × 10⁻⁹ per cm and steradian, and 10% of the area of all the transverse lines. Together, they have 1137 × 10⁻⁹ per cm and steradian.", "The line at 397 cm⁻¹ is 71% as strong as the strongest, so the calculation's error could make them change places.", "In the vibration at 625 cm⁻¹, with the largest move of an atom taken as 0.1 Å, the first-order changes of length include +0.06 to +0.11 Å for Fe–O (1.89 to 1.91 Å long) and −0.06 to 0.00 Å for Nd–O (2.31 to 2.67 Å long, and changing most at 2.38).", "For the three strongest lines by the unsettled areas, the sites with at least 15% of the kinetic energy are: O3 (65%) and O2 (18%) in the A1 line at 625 cm⁻¹; O4 (63%) and O3 (26%) in the B1 line at 397 cm⁻¹; O2 (60%), Nd2 (17%) and Fe (16%) in the A1 line at 172 cm⁻¹. An element's sites are numbered in the structure's order.", "With a least direct gap of only 2.46 eV in PBEsol, the Raman strengths are rough, and in our test a gap of 1.2 eV gave ZnO the wrong strongest line. They grow fast as a gap narrows, so any error in the gap shows in them, and a laser of 2.33 eV that is near the real gap, or above it, gives other strengths, by resonance.", "A separate calculation of its harmonic spectrum, by frozen waves, found no imaginary mode at its own wavevectors."]}, "run_times": {"this_property": ["Our DFT code, r²SCAN+U finite-difference Γ-point phonons with their ground state (20 atoms, 36 k-points, spin-polarised): 9.0 min on 16 vCPUs (AMD EPYC).", "Our DFT code, PBEsol single point, 2 runs (20 atoms, spin-polarised): 84 s (36 k-points) and 1.9 min (120 k-points) on 4 vCPUs (Intel Xeon).", "Our DFT code, PBEsol DFPT Raman tensors and χ⁽²⁾ with their ground state (20 atoms, 36 k-points, 96-point k-mesh for the field's response in a reduced basis, spin-polarised): 24 min on 16 vCPUs (Intel Xeon).", "Our DFT code, PBEsol DFPT permittivity and Born charges with their ground state (20 atoms, 36 k-points, 96-point k-mesh for the field's response in a reduced basis, spin-polarised): 3.6 min on 16 vCPUs (Intel Xeon).", "Our DFT code, PBEsol single point with band energies, 2 runs (20 atoms, 120 k-points, spin-polarised): 48 s (bands at 25 k-points) and 72 s (bands at 57 k-points) on 16 vCPUs (Intel Xeon).", "Together these used 11 vCPU-hours."]}}